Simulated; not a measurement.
{"formula": "C16H12ClNOS", "space_group": "P-1", "property": "orbital make-up of the electronic states", "method": {"name": "r²SCAN+rVV10, with Löwdin's projections of the states", "program": "our DFT code", "known_error": "In our tests on 61 crystals, our DFT code and VASP agreed within 0.05 eV on a centre and 1 point on a share nine times in ten, but another choice of orbitals often changes a share by 10 to 60% of itself, and typically moves a centre by 0.1 eV, or by 0.3 for an early metal's d and 0.7 for a metal's p."}, "notes": ["Our DFT code projects the states on free atoms' orbitals, made orthogonal by Löwdin's method, and our own script averages over energy, so counts and shares are approximate.", "A shell's centre is the mean energy of the middle 80% of its filled states, over all its element's atoms, and its marks are the means around their 10% and 90% points. Its count includes its share of the bonds, so a formally empty shell has one too.", "Energies are from the valence-band top, and states are counted down to −12 eV. A shell may have gaps between its marks, so its centre is a mean and needn't be a level. Weight in a distant band can pull a mark far out, and the centre too.", "The shares of the highest filled and the lowest empty state are means over any states that are degenerate with them. Those within 0.3 eV can differ, since a flatter band nearby can outweigh that state.", "The rest of the states lies in shells that aren't named, such as most elements' outer s, or in no orbital, as between the atoms.", "The remaining notes are on the crystal's structure and ground state.", "In a crystal of molecules, the gap in r²SCAN+rVV10 was typically 35 to 45% narrower than by G₀W₀ in our tests."], "caution": "Some of these results are doubtful; see the notes after them.", "values": {"filled_shells": {"C 2p": {"electrons_per_atom": 2.7, "centre_eV": -4.97, "lower_mark_eV": -9.5, "upper_mark_eV": -1.1}, "H 1s": {"electrons_per_atom": 0.7, "centre_eV": -5.93, "lower_mark_eV": -9.9, "upper_mark_eV": -3.3}, "O 2p": {"electrons_per_atom": 4.6, "centre_eV": -3.56, "lower_mark_eV": -7.2, "upper_mark_eV": -1.1}, "N 2p": {"electrons_per_atom": 3.7, "centre_eV": -6.01, "lower_mark_eV": -10.9, "upper_mark_eV": -1.1}, "S 3p": {"electrons_per_atom": 3.9, "centre_eV": -2.94, "lower_mark_eV": -7.2, "upper_mark_eV": -0.2}, "Cl 3p": {"electrons_per_atom": 5.1, "centre_eV": -3.39, "lower_mark_eV": -6.6, "upper_mark_eV": -1.5}}, "shares_within_0.3_eV_of_the_valence_band_top_percent": {"S 3p": 45, "C 2p": 42, "N 2p": 6, "H 1s": 3, "O 2p": 1, "Cl 3p": 1, "the rest": 2}, "shares_within_0.3_eV_of_the_conduction_band_bottom_percent": {"C 2p": 73, "O 2p": 10, "N 2p": 5, "S 3p": 3, "H 1s": 2, "the rest": 7}, "shares_of_the_highest_filled_state_percent": {"C 2p": 46, "S 3p": 39, "N 2p": 7, "H 1s": 3, "O 2p": 2, "the rest": 3}, "shares_of_the_lowest_empty_state_percent": {"C 2p": 72, "O 2p": 10, "N 2p": 6, "S 3p": 2, "H 1s": 2, "the rest": 8}}, "structure": {"cell": {"a": 8.363, "b": 8.32, "c": 9.99, "alpha": 102.09, "beta": 95.08, "gamma": 90.2}, "sites": [["C", "2i", 0.0471, 0.1875, 0.4317], ["C", "2i", 0.0434, 0.6439, 0.3152], ["C", "2i", 0.1012, 0.2728, 0.677], ["C", "2i", 0.0969, 0.7299, 0.5614], ["C", "2i", 0.146, 0.1889, 0.5513], ["C", "2i", 0.142, 0.6445, 0.4354], ["C", "2i", 0.2019, 0.9866, 0.9154], ["C", "2i", 0.193, 0.1313, 0.0132], ["C", "2i", 0.2129, 0.5666, 0.1194], ["C", "2i", 0.2935, 0.8587, 0.947], ["C", "2i", 0.2794, 0.1493, 0.1409], ["C", "2i", 0.3669, 0.6372, 0.1932], ["C", "2i", 0.3777, 0.8706, 0.076], ["C", "2i", 0.3696, 0.0192, 0.1706], ["C", "2i", 0.4232, 0.6182, 0.319], ["C", "2i", 0.4664, 0.7252, 0.1104], ["H", "2i", 0.0212, 0.4804, 0.8826], ["H", "2i", 0.0822, 0.1219, 0.3336], ["H", "2i", 0.1377, 0.9743, 0.8146], ["H", "2i", 0.1209, 0.2318, -0.0094], ["H", "2i", 0.177, 0.2755, 0.7713], ["H", "2i", 0.1761, 0.7296, 0.6532], ["H", "2i", 0.2575, 0.1229, 0.5466], ["H", "2i", 0.3011, 0.7448, 0.8719], ["H", "2i", 0.2765, 0.2622, 0.2179], ["H", "2i", 0.4194, 0.2352, 0.8305], ["H", "2i", 0.4915, 0.6418, 0.0152], ["H", "2i", 0.4544, 0.3423, 0.6421], ["O", "2i", 0.207, 0.5146, 0.9932], ["N", "2i", 0.0791, 0.5561, 0.1852], ["S", "2i", 0.3206, 0.5309, 0.4328], ["Cl", "2i", 0.4776, 0.0479, 0.332]], "relaxed_in": "r²SCAN+rVV10", "starting_structure": "a measured one from the Crystallography Open Database"}, "ground_state": {"method": "r²SCAN+rVV10", "program": "our DFT code", "energy_above_hull_meV_per_atom": 241, "magnetic_order": "none"}, "notes_on_the_results": {"notes": ["What a shell has below the lowest energy that is counted, as in the 2s bands of N, O and F, is left out, so its count can be short. That limit may run through a band here, so the marks and centres of N 2p may depend on it.", "The remaining notes are on the crystal's structure and ground state.", "Its volume ends 7% smaller than in the measured structure from which it began. The calculation leaves out thermal and zero-point expansion."]}, "run_times": {"this_property": ["Our DFT code, r²SCAN+rVV10 single point with density of states (64 atoms, 3×3×3 k-mesh, 294-point k-mesh for the density of states): 3.1 min on 16 vCPUs (AMD EPYC)."]}}